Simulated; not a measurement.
{"material": "amorphous Si₄₅N₃₀C₂₅ at 2.381 g/cm³", "family": "covalent amorphous films", "design": {"base": "Si", "second": "N", "second_percent": 30, "third": "C", "third_percent": 25, "fourth": null, "fourth_percent": 0, "packing": 84}, "nominal_atomic_percent": {"C": 25.0, "N": 30.0, "Si": 45.0}, "method": "One cell of this glass, which learned potentials quenched from the melt and DFT then relaxed. One cell's values scatter about the glass's. Springs hindered gas molecules from forming while it was hot, and where there is Si they also hinder any O from bonding to C or H. The density is an input. So fast a quench leaves far more dangling bonds than a real film has, and the composition may really crystallise or unmix. VASP then calculated the cells in r²SCAN+rVV10 at one k-point, without spin. A cell counts as relaxed if no force is over 0.15 eV/Å. A learned potential proposes how the ions follow a strain or a field, and directions in which it slides are pinned. That can leave one cell's modulus a fifth too high. The moduli are Voigt's averages, an upper bound. Neighbours are counted within 0.4 Å of the sum of their covalent radii but not across four-membered rings, and their means are over the atoms other than hydrogen. The mean bond length averages each kind of bond's median, and leaves out bonds to hydrogen. The formation energy is from the elements' crystals and molecules, whose runs had their own cutoff and k-meshes, with no correction. The electrons' responses are plain r²SCAN's. The spectrum is of independent electrons on a finer mesh, with the empty bands raised by HSE06's shift. The index is at 633 nm, from ε∞ in a finite field, with that spectrum's dispersion. A defect's absorption can pull a cell's index below √ε∞.", "check_against_measurements": {"summary": "Against measurements on deposited films, at their measured densities, this method's mean error, and its root-mean-square error in a change, were: Young's modulus 15% high and 31% (9 cases, and 4 with no value); index 31% high and 76% (10 cases, and 7 with no value); dielectric constant κ 4% low and 23% (13 cases, and 1 with no value). Over amorphous materials of all sorts, they were 1% high and 2% for 50 bond lengths, and 1% high and 13% for 53 coordination numbers. The index did no better than predicting no change. No formation energy or thermal conductivity was compared.", "properties": {"Young's modulus": {"bar": "missed, with an error in a change of 31%, against a bar of 22% and 143% for predicting no change", "least_change_taken_as_resolved": "37%"}, "dielectric constant κ": {"bar": "missed, with an error in a change of 23%, against a bar of 15% and 40% for predicting no change", "least_change_taken_as_resolved": "27%"}, "mean bond length": {"bar": "missed, with an error in a change of 2.7% among films, against a bar of 2% and 22% for predicting no change", "least_change_taken_as_resolved": "4%"}, "mean coordination number": {"bar": "missed, with an error in a change of 13% (15% among films), against a bar of 10% and 69% for predicting no change", "least_change_taken_as_resolved": "17%"}}, "failed": {"refractive index": "an error in a change of 76%, against a bar of 3.5% and 18% for predicting no change"}}, "doubts": [], "atoms_in_the_cell": {"C": 25, "N": 30, "Si": 45}, "density_g_per_cm3": 2.381, "youngs_modulus_gpa": 203.328, "mean_coordination": 3.58, "mean_bond_length_angstrom": 1.847, "formation_energy_ev_per_atom": -0.36, "pressure_gpa": -12.048, "static_dielectric_constant": 10.374, "refractive_index": 2.147, "bulk_modulus_gpa": 96.546, "shear_modulus_gpa": 88.481, "electronic_dielectric_constant": 5.861, "hse06_gap_between_levels_at_gamma_ev": 0.638, "failures": [], "structure_from_the_learned_potential": {"cubic_cell_side_angstrom": 11.144, "positions_angstrom": {"C": [[4.245, 8.798, 3.033], [7.241, 10.053, 7.065], [5.611, 5.269, 1.339], [2.96, 6.338, 4.89], [5.742, 3.881, 9.729], [6.933, 8.319, 1.473], [7.303, 3.89, 3.544], [0.357, 0.757, 4.404], [3.952, 1.559, 0.016], [1.99, 3.767, 0.348], [1.781, 9.141, 5.293], [3.775, 9.848, 9.388], [8.461, 10.87, 2.209], [9.761, 3.579, 4.603], [4.407, 7.009, 10.698], [5.807, 7.023, 5.499], [7.893, 10.331, 10.295], [4.345, 4.73, 7.062], [9.112, 6.37, 2.851], [10.027, 9.121, 3.839], [3.009, 10.364, 8.393], [7.654, 6.224, 10.862], [5.674, 6.662, 3.939], [8.708, 1.292, 2.468], [3.177, 0.482, 3.089]], "N": [[9.828, 1.437, 10.892], [3.088, 4.342, 11.085], [6.863, 9.388, 4.258], [5.568, 10.824, 0.808], [8.935, 8.09, 8.756], [9.171, 0.801, 7.991], [5.52, 1.656, 2.909], [1.225, 4.238, 3.412], [0.293, 10.693, 1.454], [4.187, 3.873, 3.65], [0.057, 6.367, 4.974], [8.716, 7.413, 5.934], [7.508, 3.017, 0.84], [10.109, 3.712, 1.69], [3.209, 2.014, 5.595], [8.727, 0.426, 5.048], [1.288, 3.526, 6.142], [7.452, 2.438, 6.369], [0.945, 0.856, 7.329], [4.393, 9.834, 5.715], [9.672, 8.526, 0.627], [7.015, 5.938, 7.931], [3.138, 2.473, 8.498], [10.376, 9.74, 6.707], [3.091, 6.046, 2.25], [1.382, 0.957, 10.171], [1.199, 1.952, 1.668], [6.198, 8.313, 9.137], [10.52, 10.429, 9.61], [3.746, 7.735, 7.539]], "Si": [[8.89, 8.765, 7.062], [9.01, 0.515, 9.687], [6.035, 6.978, 0.443], [4.202, 6.419, 6.355], [5.746, 4.738, 8.199], [9.695, 1.601, 4.131], [6.042, 9.141, 5.769], [1.395, 1.758, 5.78], [0.053, 9.993, 5.097], [3.158, 9.252, 6.818], [10.045, 9.721, 1.957], [0.046, 0.288, 10.977], [3.502, 9.931, 4.158], [4.03, 2.13, 3.968], [8.522, 7.223, 1.277], [8.341, 10.221, 3.98], [7.499, 7.067, 9.177], [5.775, 4.921, 3.16], [9.14, 2.405, 1.025], [9.346, 9.122, 10.129], [6.637, 9.982, 8.921], [3.146, 3.349, 6.867], [2.135, 1.929, 0.197], [3.899, 5.739, 0.726], [8.001, 0.853, 6.58], [4.596, 0.79, 1.729], [7.077, 2.388, 2.523], [1.282, 0.59, 2.698], [10.661, 11.059, 7.79], [2.18, 0.94, 8.59], [4.45, 8.039, 9.21], [0.295, 4.395, 4.936], [6.031, 8.348, 3.089], [4.159, 3.062, 9.971], [7.389, 6.184, 6.19], [7.919, 3.737, 5.39], [2.816, 4.929, 3.567], [7.167, 10.132, 0.933], [6.73, 4.429, 0.068], [4.818, 11.098, 10.389], [9.685, 7.27, 4.351], [9.087, 4.547, 3.028], [1.477, 7.294, 5.079], [0.708, 3.63, 1.863], [3.867, 7.13, 3.402]]}}, "structure_relaxed_by_dft": {"cubic_cell_side_angstrom": 11.144, "positions_angstrom": {"C": [[4.268, 8.77, 3.009], [7.253, 10.085, 7.081], [5.588, 5.28, 1.336], [2.959, 6.326, 4.876], [5.761, 3.857, 9.723], [6.959, 8.329, 1.456], [7.266, 3.921, 3.574], [0.365, 0.76, 4.408], [3.96, 1.544, 0.024], [1.978, 3.779, 0.327], [1.805, 9.153, 5.248], [3.784, 9.847, 9.362], [8.462, 10.876, 2.203], [9.749, 3.579, 4.611], [4.406, 7.035, 10.715], [5.816, 7.029, 5.499], [7.885, 10.344, 10.286], [4.35, 4.715, 7.055], [9.087, 6.378, 2.866], [10.024, 9.133, 3.839], [3.009, 10.385, 8.356], [7.639, 6.224, 10.87], [5.697, 6.795, 4.019], [8.713, 1.298, 2.475], [3.175, 0.418, 3.083]], "N": [[9.82, 1.443, 10.896], [3.09, 4.322, 11.076], [6.872, 9.428, 4.262], [5.567, 10.812, 0.808], [8.935, 8.096, 8.756], [9.166, 0.8, 7.986], [5.507, 1.64, 2.927], [1.204, 4.229, 3.424], [0.286, 10.724, 1.462], [4.175, 3.86, 3.65], [0.058, 6.367, 4.978], [8.725, 7.428, 5.947], [7.496, 3.031, 0.879], [10.094, 3.724, 1.696], [3.209, 2.006, 5.584], [8.722, 0.437, 5.047], [1.313, 3.53, 6.141], [7.427, 2.43, 6.376], [0.939, 0.882, 7.323], [4.417, 9.771, 5.686], [9.685, 8.515, 0.619], [7.024, 5.919, 7.918], [3.145, 2.463, 8.501], [10.385, 9.753, 6.7], [3.075, 6.02, 2.242], [1.39, 0.95, 10.169], [1.253, 1.976, 1.687], [6.2, 8.297, 9.108], [10.511, 10.446, 9.609], [3.733, 7.713, 7.531]], "Si": [[8.891, 8.795, 7.076], [9.012, 0.511, 9.683], [6.031, 6.988, 0.461], [4.197, 6.398, 6.364], [5.76, 4.703, 8.188], [9.703, 1.607, 4.131], [6.091, 9.179, 5.795], [1.392, 1.747, 5.773], [0.063, 10.001, 5.086], [3.164, 9.247, 6.82], [10.047, 9.725, 1.948], [0.045, 0.301, 10.974], [3.474, 9.916, 4.18], [4.035, 2.102, 3.987], [8.526, 7.221, 1.263], [8.366, 10.232, 3.972], [7.497, 7.062, 9.176], [5.7, 4.868, 3.139], [9.131, 2.403, 1.032], [9.336, 9.127, 10.129], [6.627, 9.986, 8.923], [3.135, 3.347, 6.875], [2.148, 1.919, 0.191], [3.896, 5.741, 0.706], [7.993, 0.843, 6.587], [4.589, 0.772, 1.731], [7.072, 2.386, 2.552], [1.276, 0.582, 2.704], [10.666, 11.075, 7.78], [2.184, 0.933, 8.582], [4.447, 8.042, 9.196], [0.285, 4.397, 4.959], [6.103, 8.391, 3.07], [4.176, 3.027, 9.955], [7.446, 6.182, 6.211], [7.924, 3.707, 5.393], [2.788, 4.902, 3.579], [7.184, 10.148, 0.924], [6.735, 4.439, 0.062], [4.8, 11.065, 10.382], [9.696, 7.281, 4.361], [9.078, 4.548, 3.036], [1.478, 7.3, 5.08], [0.689, 3.633, 1.865], [3.792, 7.111, 3.368]]}}, "run_times": ["melt and quenches on learned NEPs in LAMMPS, and an anneal on PET-MAD-S 1.6, 6 runs (100 atoms): 2,411 to 4,282 s each on 4 vCPUs (AMD EPYC, Intel Xeon).", "r²SCAN+rVV10 relaxation in VASP, 6 runs (100 atoms): 378 to 945 s each on 16 vCPUs (AMD EPYC, Intel Xeon).", "r²SCAN response to a field in VASP, with no result: 102 s on 16 vCPUs (AMD EPYC).", "r²SCAN+rVV10 elastic constants in VASP, 6 runs (100 atoms): 896 to 2,249 s each on 16 vCPUs (AMD EPYC, Intel Xeon).", "HSE06 levels in VASP, 4 runs (100 atoms): 131 to 910 s each on 16 vCPUs (AMD EPYC).", "r²SCAN optical spectrum in VASP, 4 runs (100 atoms): 486 to 721 s each on 16 vCPUs (AMD EPYC).", "r²SCAN response to a field in VASP, 3 runs (100 atoms): 1,287 to 2,274 s each on 16 vCPUs (AMD EPYC, Intel Xeon).", "r²SCAN response to a field in VASP (again, by damped steps, as the Born charges had missed their sum rule), with no result: 12,144 s on 16 vCPUs (AMD EPYC).", "r²SCAN+rVV10 force constants in VASP, 3 runs (100 atoms): 585 to 718 s each on 16 vCPUs (AMD EPYC, Intel Xeon).", "r²SCAN response to a field in VASP (again, by damped steps, as the Born charges had missed their sum rule), 2 runs (100 atoms): 1,168 to 2,262 s each on 16 vCPUs (AMD EPYC, Intel Xeon)."]}